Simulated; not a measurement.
{"formula": "EuTiO3", "space_group": "Pm-3m", "property": "relaxed structure and ground state", "method": {"name": "rVV10", "program": "VASP 6.6.1", "in_general": "The crystal is relaxed with density functional theory in VASP, a plane-wave PAW code, using rVV10, a nonlocal van der Waals functional, with spin. DFT starts from a learned potential's guess (PET-MAD or PET-OMat) where that lies near the starting structure, and from the starting structure too where the guess goes far. A few collinear magnetic orders are tried wherever a moment survives, and the relaxation keeps the starting symmetry unless such an order lowers it. All this is at 0 K, for perfectly ordered crystals, without zero-point energy, spin–orbit coupling or a Hubbard U. VASP gives the energies, forces and stresses, and our own optimiser moves the atoms and the cell, with the stress corrected for the finite cutoff.", "caveats": ["The ground state's runs didn't search the filling of the open d or f shell, so a state of lower energy, perhaps with a gap, may have been missed."]}, "caution": "Some of these results are doubtful; see the notes after them.", "values": {"volume_Å3_per_atom": 12.2, "density_g_per_cm3": 6.75, "formation_energy_eV_per_atom": -3.381, "band_gap_eV": 0.0, "magnetic_order": "antiferromagnetic", "net_spin_moment_μB_per_formula_unit": 0.0, "largest_atomic_spin_moment_μB": 6.6}, "structure": {"cell": {"a": 3.936}, "sites": [["Eu", "1a", 0, 0, 0], ["Ti", "1b", 0.5, 0.5, 0.5], ["O", "3c", 0, 0.5, 0.5]], "relaxed_in": "rVV10", "starting_structure": "a measured one from the Crystallography Open Database", "before_relaxation": {"space_group": "Pm-3m", "cell": {"a": 3.905}, "sites": [["Eu", "1a", 0, 0, 0], ["Ti", "1b", 0.5, 0.5, 0.5], ["O", "3c", 0, 0.5, 0.5]]}}, "measured": ["Measured at an unlisted temperature: a = 3.905 Å (Brous et al., Acta Crystallographica 6, 67, 1953; COD 2310755). The relaxed volume is 2.4% larger."], "notes_on_the_results": {"notes": ["Relaxed EuTiO₃: space group Pm-3m, 5 atoms in the primitive cell, 12.20 Å³ per atom, 6.75 g/cm³", "Neighbours: Eu has 12 O at 2.78 Å [EuO₁₂ cuboctahedron]. Ti has 6 O at 1.97 Å [TiO₆ octahedron]. O has 2 Ti at 1.97 Å (180° apart) and 4 Eu at 2.78 Å. The shortest Eu–Ti distance is 3.41 Å, Eu–Eu 3.94 Å and Ti–Ti 3.94 Å.", "Formation energy: −3.381 eV per atom, from bcc Eu (space group Im-3m, antiferromagnetic in rVV10), hcp Ti (space group P6_3/mmc) and O₂ molecules.", "Magnetism: antiferromagnetic, with no net moment. Spins are opposed in all of the Eu–Eu pairs at 3.94 Å and in none at 5.57 Å. The spins form alternating (111) layers, 2.3 Å apart. The pairs that O bridges at over 140° are Eu–O–Eu at 5.57 Å (180°), all parallel. The moments within atomic spheres, whose radii are about 0.4 of each atom's shortest bond and so grow with it, are Eu ±6.60 μB.", "This is the lowest state found from 16 collinear starts. On the structure relaxed from parallel spins, rougher runs with fewer k-points give the states these energies in meV per Eu, by the share of Eu–Eu pairs that are opposed: this order (all at 3.94 Å and none at 5.57 Å), −9.4; parallel, 0; 2/3 at 3.94 Å and 2/3 at 5.57 Å, +2.2; 1/3 at 3.94 Å and 2/3 at 5.57 Å, +5.7. With the full k-points, and relaxed only where that promised a gain, this state lies 6.8 meV per Eu below parallel spins. This order promised next to none, so its structure is the one to which the parallel start relaxed.", "Band gap (rVV10): none, as the valence and conduction bands overlap, by at least 0.04 eV. The density of states at the Fermi level, averaged over about 0.1 eV, is 0.58 per eV per atom. But rVV10 puts europium's filled 4f states too high, which often closes a gap. The electrons here nearly fill whole bands, so the real crystal may well be a semiconductor."], "on_the_method": {"caveats": ["The density of states at the Fermi level, averaged over about 0.1 eV, is 0.58 per eV per atom. But rVV10 puts europium's filled 4f states too high, which often closes a gap."]}}, "run_times": {"this_calculation": ["VASP, rVV10 single point, 22 runs (spin-polarised): from 24 s (5 atoms, 128 k-points, light settings) to 3.1 min (10 atoms, 7×7×7 k-mesh) on 16 vCPUs, summing to 20 min.", "VASP, rVV10 single point, 3 runs (20 atoms, 64 k-points, spin-polarised, light settings): 2.2 to 3.9 min each on 32 vCPUs, summing to 9.9 min.", "The learned potential PET-OMat, finite-difference Hessian to precondition DFT's relaxation (5 atoms): 11 s on 4 vCPUs (Intel Xeon).", "VASP, rVV10 relaxation (5 atoms, 500 k-points, spin-polarised, 3 steps): 99 s on 16 vCPUs (Intel Xeon).", "VASP, rVV10 single point with band energies (10 atoms, 7×7×7 k-mesh, bands at 45 k-points, spin-polarised): 7.7 min on 16 vCPUs (AMD EPYC).", "Together these used 13 vCPU-hours."]}}